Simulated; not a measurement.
{"formula": "EuZnGeS4", "space_group": "Fddd", "property": "a calculation that gave no result", "of": "the band gap in LAK, TASK, mTASK or HLE17, semilocal stand-ins for a hybrid", "method": {"name": "a meta-GGA made for gaps, starting from the crystal as relaxed in r²SCAN", "program": "VASP 6.6.1", "settings": {"functional": "mTASK"}, "in_general": "Each meta-GGA is self-consistent on the ground state's structure and magnetic order, without spin–orbit coupling. Against measured gaps, our mean signed errors for s–p semiconductors and for insulators over 4.5 eV were: TASK +0.1 and −0.5 eV, mTASK +0.4 and +0.5, LAK −0.2 and −2.4, HLE17 −0.3 and −1.7, and r²SCAN −0.6 and −2.5. All were low for oxides with empty d shells, and TASK averaged −0.7 in oxides and fluorides. VASP gives the levels, and our own scripts find the band edges. Any check in GPAW calls Libxc through a wrapper of our own for LAK and HLE17, and makes some of its PAW files afresh.", "caveats": ["Its measured Zn–S and Ge–S bonds are about equally long, so Zn and Ge are probably mixed in the real crystal. Here they are ordered."]}, "notes": ["Its times may leave out other runs that it had begun."], "structure": {"origin_choice": 2, "cell": {"a": 12.191, "b": 20.428, "c": 20.531}, "sites": [["Eu", "8a", 0.125, 0.125, 0.125], ["Eu", "8b", 0.125, 0.125, 0.625], ["Eu", "16g", 0.125, 0.125, 0.3695], ["Zn", "32h", 0.0873, 0.2958, 0.2467], ["Ge", "32h", 0.1304, 0.2598, 0.7526], ["S", "32h", 0.0086, -0.0012, 0.9115], ["S", "32h", 0.0053, 0.2505, 0.6684], ["S", "32h", 0.0094, 0.344, 0.4998], ["S", "32h", 0.0176, 0.0795, 0.751]], "relaxed_in": "r²SCAN", "starting_structure": "a measured one from the Crystallography Open Database"}, "notes_on_the_results": {"notes": ["It was stopped before it finished."]}, "run_times": {"this_calculation": ["VASP, mTASK ground state and band-edge search, including its r²SCAN start, unfinished (56 atoms, 3×3×3 k-mesh, spin-polarised): 13 h on 60 vCPUs (AMD EPYC)."]}}